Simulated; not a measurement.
{"formula": "Sr4SnRuO8", "space_group": "P4/mmm", "property": "magnetic ordering temperature, exchange couplings and magnons", "method": {"name": "r²SCAN linear response, with a classical Monte Carlo", "program": "The DFT code and UppASD 6.0.2"}, "notes": ["These values belong to the calculated collinear order, which may well not be the real one, and another order would have others.", "The spins are turned slightly, with all the electrons free to relax, and the energy is mapped on E = −Σ J e·e over pairs of unit vectors, so a positive J favours parallel spins.", "The Curie–Weiss temperature is much rougher than an ordering temperature, and can have the wrong sign where couplings compete.", "A coupling's neighbours are the number of such pairs that an atom of its first site has, on average.", "An element's sites are numbered as they come in the structure.", "The values leave out spin–orbit coupling.", "The remaining notes are on the crystal's structure and ground state.", "Without a U, r²SCAN can turn an insulating oxide or halide with moments into a metal.", "The magnetic orders were compared without spin–orbit coupling, which is strong on Ru, and can change which is lowest.", "r²SCAN can give a metal moments that are too large, or that the real one lacks, and can choose the wrong order."], "caution": "Some of these results are doubtful; see the notes after them.", "structure": {"cell": {"a": 3.975, "c": 12.648}, "sites": [["Sr", "2g", 0, 0, 0.3572], ["Sr", "2h", 0.5, 0.5, 0.1493], ["Sn", "1a", 0, 0, 0], ["Ru", "1d", 0.5, 0.5, 0.5], ["O", "2e", 0, 0.5, 0.5], ["O", "2f", 0, 0.5, 0], ["O", "2g", 0, 0, 0.1649], ["O", "2h", 0.5, 0.5, 0.3399]], "relaxed_in": "r²SCAN", "starting_structure": "a calculated one, made by putting other elements into a structure from the Materials Project or the Crystallography Open Database and relaxing it with the learned potential PET-OMat"}, "values": {"curie_temperature_K": 77, "mean_field_temperature_K": 440, "curie_weiss_temperature_K": 440, "model_keeps_the_order": true, "magnon_bandwidth_meV": 354, "mean_spins_with_what_they_induce_μB": {"Ru": 2.04}, "chief_couplings": [{"pair": "Ru–Ru", "distance_Å": 3.97, "neighbours": 4, "J_meV": 41.9}, {"pair": "Ru–Ru", "distance_Å": 5.62, "neighbours": 4, "J_meV": -6.8}, {"pair": "Ru–Ru", "distance_Å": 7.95, "neighbours": 4, "J_meV": -9.8}, {"pair": "Ru–Ru", "distance_Å": 8.89, "neighbours": 8, "J_meV": 1.4}, {"pair": "Ru–Ru", "distance_Å": 12.65, "neighbours": 2, "J_meV": -0.02}]}, "ground_state": {"method": "r²SCAN", "program": "dft", "energy_above_hull_meV_per_atom": 15, "magnetic_order": "ferromagnetic", "kind_of_order_is_decided_in_this_method": false}, "notes_on_the_results": {"notes": ["An oxide or a halide without a gap is often a false metal, whose couplings can be far from the real crystal's.", "In this calculation it is a metal. The moment on O1 (0.20 μB) counts as induced, and not as a spin. Induced moments are by Hirshfeld's partitioning.", "All of one atom's couplings add up to: Ru +114 meV. The model fades them out between 12 and 24 Å, and each sum is of the faded ones, though the chief couplings are given whole.", "In the model this order is stable against every small turn, so no spiral, canting or other order lies lower.", "In one direction its order has next to no stiffness, since its layers or chains are hardly coupled or since couplings cancel, and a lone layer or chain of such spins never quite orders. So the Monte Carlo's figure is only an estimate: the temperature at which the order spreads across the finite sample that was simulated, or across one of its layers. Whether and where the real crystal orders would depend on its anisotropy and on quantum fluctuations, which are left out. Couplings that oppose this order cancel 37% of those that favour it. The Monte Carlo's figure is sensitive to errors in that share.", "The magnons are from linear spin-wave theory without anisotropy, and the stiffness D of ħω = Dq² is 22 meV Å², the geometric mean of three principal values that run from 0.84 to 120. That is an exchange stiffness A of 0.09 pJ/m. But the long waves depend too much on distant couplings for that to be given as a value. The higher magnons would be broadened by the electrons' spin flips.", "The response is on a k-mesh of 486 points, with a smearing of 0.1 eV.", "A metal's distant couplings converge slowly. In our test on 142 metals of up to 16 atoms, by the force theorem, a k-mesh 1.5 times as fine, with the couplings faded out by 36 Å, changed the mean-field temperature by a median 1%. It changed those stiffnesses and magnon speeds that we would give as values by a median 3%, and one in ten by over 14%, and it reversed the order's stability against small turns in 9 of the metals.", "The remaining notes are on the crystal's structure and ground state.", "The magnetic order is undecided, since the lowest states are too close to rank with confidence."]}, "run_times": {"this_property": ["r²SCAN single point (14 atoms, 100 k-points, spin-polarised, light settings): 15 s on 4 vCPUs (AMD EPYC).", "r²SCAN single point with exchange couplings (14 atoms, 486 k-points, spin-polarised): 8.9 min on 8 vCPUs (Intel Xeon).", "UppASD, classical Heisenberg Monte Carlo temperature scan with the model's ground state and spin waves (1 spin and 145 couplings per cell, supercells of some thousands of spins): 6.6 min on 2 vCPUs (AMD EPYC).", "UppASD, classical Heisenberg Monte Carlo temperature scan with the model's ground state and spin waves, repeated with runs 16 times as long (1 spin and 145 couplings per cell, supercells of some thousands of spins): 48 min on 4 vCPUs (AMD EPYC).", "Together these used 4.6 vCPU-hours."]}}